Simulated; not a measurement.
{"fragment": "RuOF4", "formula": "RuOF4", "face": "Ru(0001)", "about": "Part of a network of reactions for the thermal atomic layer deposition of Ru on itself. The slab was cut from the crystal at rev-vdW-DF2's lattice (a = 2.711, c = 4.276 Å), and is 6.4 Å thick, with its lowest 50% of atoms held. In rev-vdW-DF2's tests of this slab with Cl, CO and an adatom, a finer k-mesh than the energies' moved an energy of adsorption by up to 0.01 eV (0.5%), a wider cell (where the site was the same) by 0.01 eV (0.6%), and more held layers by 0.07 eV (3.3%), where the percentages are of those energies' mean size.", "method": "Plane-wave PAW DFT. rev-vdW-DF2 made the structures and vibrations, from starts that learned potentials proposed, and r²SCAN+rVV10, optB88-vdW and RPBE are single points on those structures. optB88-vdW is close kin to rev-vdW-DF2, so their agreement shows little, and RPBE has no dispersion, so it binds large fragments too weakly. A star marks what is adsorbed. Each fragment is alone in its cell on a clean face, where a film that grows is crowded and rough. Energies are electronic, with no zero-point energy unless they say so. The slab is Ru64, with its lowest 32 atoms held, in a cell of 1.02 nm² by 22.5 Å, with a dipole correction. Its k-mesh is 2×2 shifted for structures and 3×3 shifted for energies, which are extrapolated from a Gaussian smearing of 0.2 eV. Each energy had a search for lower electronic states. rev-vdW-DF2's also tested for a magnet, and the other methods have spin only where it found one. Free molecules and solids were relaxed in rev-vdW-DF2 too, in cells and meshes of their own, and each method has one cutoff for them and the slab. Atoms count as bonded within 1.22 times the sum of their covalent radii plus 0.1 Å, and hollows of different stacking aren't told apart. Wavenumbers are with the slab held still, so by the reduced mass the stretch of a bond to one of its atoms is too low, by up to about half where that atom is much the lighter.", "search": "The learned potential PET-MAD relaxed 112 starts, which were made by bringing the free molecule down onto the face, and as that could put its centre on the slab, 72 more that were docked. It then tried 96 changes to the lowest. Another learned potential relaxed 144 more starts. DFT relaxed 2 of the proposed structures.", "known_errors": ["Against 9 binding energies of H, O and small molecules on Ru, Rh and Ir, derived from measurements, the mean absolute error was 0.33 eV (29% of the mean size) in rev-vdW-DF2, 0.49 (43%) in r²SCAN+rVV10, 0.33 (29%) in optB88-vdW and 0.29 (25%) in RPBE. In rev-vdW-DF2, all of them were too strong. RPBE's error is mostly that of NH₃ and two alkanes, which it binds too weakly or not at all. In rev-vdW-DF2, 7 differences between them of over 0.2 eV (0.61 on average) were 25% off, and 100% had the right sign. So rev-vdW-DF2 missed our pass mark (0.2 eV and 25%, with differences under 50% off and 85% right in sign). Trends between faces are barely tested. No measured case had a halogen, a precursor or a large ligand, or was on Mo or a compound.", "In all 26 whole reactions that were checked against tabulated enthalpies (of metal halides, carbonyls and RuO₄), all four methods put the way from the gaseous precursor to the film too far uphill, by a mean 1.6 to 1.9 eV a molecule (47% to 57% of the mean size). Their spread doesn't show this error, and how it's shared among the steps is unknown.", "A random 75 early fragments were searched again, about three times as hard and from another seed. In rev-vdW-DF2 that found a state over 0.1 eV lower (3% of a mean formation energy) in 6 of them, by at most 0.8 eV. The larger ones among them had had about 50 to 65 starts on PET-MAD, where later ones have 112."], "first_starts_that_became_something_else_on_PET-MAD": {"RuOF3* + F*": 10}, "adsorption_energy_eV": {"reaction": "RuOF4(g) → RuOF4*", "rev-vdW-DF2": -4.61, "r²SCAN+rVV10": -5.4, "optB88-vdW": -4.69, "RPBE": -2.98, "range": "2.42 eV, 55% of their mean size (0.79 eV without RPBE)", "signs": "agree"}, "formation_energy_eV": {"reaction": "Ru(solid) + 4 HF(g) + H2O(g) → RuOF4* + 3 H2(g)", "rev-vdW-DF2": 0.11, "r²SCAN+rVV10": -0.53, "optB88-vdW": -0.32, "RPBE": 1.61, "range": "2.14 eV, 333% of their mean size (0.64 eV without RPBE)", "signs": "differ"}, "desorption": {"about": "Whole, by detailed balance with an ideal gas, assuming that every collision sticks with no barrier, on 15 sites a nm². It may react sooner. The adsorbate's atoms vibrate harmonically on a rigid slab, with imaginary modes and those under 50 cm⁻¹ raised to that, which understates the entropy of what is loosely bound.", "°C": [200, 300, 400], "rev-vdW-DF2_zero_point_change_on_adsorbing_eV": -0.02, "free_energy_of_adsorption_at_10_Pa_eV": {"rev-vdW-DF2": [-3.28, -3.0, -2.74], "r²SCAN+rVV10": [-4.07, -3.8, -3.53], "optB88-vdW": [-3.35, -3.08, -2.82], "RPBE": [-1.65, -1.38, -1.11]}, "log10_rate_constant_per_s": {"rev-vdW-DF2": [-31.1, -22.7, -16.8], "r²SCAN+rVV10": [-39.6, -29.7, -22.7], "optB88-vdW": [-32.0, -23.4, -17.4], "RPBE": [-13.8, -8.4, -4.6], "range": [25.8, 21.3, 18.1], "range_without_RPBE": [8.5, 7.0, 5.9]}}, "in_rev-vdW-DF2": {"bonded": "Ru to 3 Ru; F to 1 Ru (×3); O to 2 Ru", "bonds_to_the_slab_Å": {"Ru1–Ru(s)": [2.46, 2.63, 2.74], "F2–Ru(s)": [2.11], "F3–Ru(s)": [2.15], "F5–Ru(s)": [2.1], "O6–Ru(s)": [2.01, 2.12]}, "own_bonds_Å": {"Ru1–F2": 2.04, "Ru1–F3": 2.09, "Ru1–F4": 1.89, "Ru1–F5": 2.0, "Ru1–O6": 2.06}, "bader_charge_e": -1.75, "bader_charges_e": {"Ru1": 1.42, "F2": -0.59, "F3": -0.61, "F4": -0.53, "F5": -0.58, "O6": -0.85}, "work_function_eV": {"clean": 5.3, "with_it": 6.45}, "d_band_centre_of_the_bonded_atoms_when_clean_eV": -1.46, "largest_move_of_a_slab_atom_Å": 0.13, "wavenumbers_cm-1": "66 80 112 148 160 173 196 216 293 297 317 338 342 368 446 473 494 601", "poses_and_their_eV_above_it_on_the_structures_mesh": [["Ru to 3 Ru; F to 1 Ru (×3); O to 2 Ru", 0.0], ["Ru to 3 Ru; F to 1 Ru (×3); O to 1 Ru", 0.19]], "structure_Å": "Ru1 0.00 0.00 2.01; F2 0.69 1.92 2.16; F3 -1.84 1.00 2.03; F4 -0.25 -0.17 3.88; F5 1.83 -0.80 2.15; O6 -0.67 -1.88 1.53; Ru(s) -1.07 -0.74 -0.07; Ru(s) 1.78 -0.70 0.05; Ru(s) 0.38 1.75 0.09; Ru(s) -2.33 1.63 0.04; Ru(s) 0.37 -3.02 0.08"}, "run_times": ["a search for a fragment's poses with the learned potential PET-MAD (70 atoms): 624 s on 16 vCPUs (AMD EPYC).", "relaxations with a learned potential, and not DFT (70 atoms): 28 s on one shared H100.", "rev-vdW-DF2 relaxation of a slab, 3 runs (64 to 70 atoms): 29 to 146 s each on 16 vCPUs (AMD EPYC).", "rev-vdW-DF2 single point on a slab, with a search for lower electronic states, 3 runs (64 to 70 atoms): 16 to 348 s each on 16 vCPUs (AMD EPYC).", "r²SCAN+rVV10 single point on a slab, with a search for lower electronic states, 2 runs (64 to 70 atoms): 130 to 148 s each on 16 vCPUs (AMD EPYC).", "optB88-vdW single point on a slab, with a search for lower electronic states, 2 runs (64 to 70 atoms): 32 to 66 s each on 16 vCPUs (AMD EPYC).", "RPBE single point on a slab, with a search for lower electronic states, 2 runs (64 to 70 atoms): 24 to 48 s each on 16 vCPUs (AMD EPYC).", "rev-vdW-DF2 force constants of an adsorbate by finite differences in the DFT code (70 atoms): 565 s on 16 vCPUs (AMD EPYC)."]}